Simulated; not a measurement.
{"formula": "LiYF4", "space_group": "I4_1/a", "property": "large polarons", "method": {"name": "r²SCAN, by Fröhlich's model and Feynman's solution of it, from the band masses, the Born charges and the vibrations at Γ", "program": "dft", "known_error": "In our tests on six simple semiconductors and halides, the electrons' coupling lay within 20% of the value that follows from measurements in five (listed by Devreese, arXiv:cond-mat/0004497) and was half of it in CuCl (whose measured phonon we took from memory), and holes, edges of d or f bands and compounds of Pb, Bi or Po weren't tested."}, "notes": ["Masses are in electron masses, at the polar phonons' energy from each band edge, and α is the Fröhlich coupling. The model leaves out short-range forces, which can trap a carrier whatever its α.", "Here k is in the reciprocal vectors of the cell that is given.", "The remaining notes are on the crystal's structure and ground state.", "The gap of a halide in r²SCAN is typically 25 to 35% too narrow, by our tests."], "caution": "Some of these results are doubtful; see the notes after them.", "structure": {"origin_choice": 2, "cell": {"a": 5.158, "c": 10.73}, "sites": [["Li", "4a", 0, 0.25, 0.125], ["Y", "4b", 0, 0.25, 0.625], ["F", "16f", 0.1638, 0.0305, 0.794]], "relaxed_in": "r²SCAN", "starting_structure": "a calculated one from the Materials Project"}, "values": {"electron_frohlich_coupling": null, "electron_polaron_binding_meV": null, "electron_polaron_mass_m_e": null, "hole_frohlich_coupling": null, "hole_polaron_binding_meV": null, "hole_polaron_mass_m_e": null, "mean_longitudinal_polar_phonon_meV": 58}, "ground_state": {"method": "r²SCAN", "program": "dft", "energy_above_hull_meV_per_atom": 0, "magnetic_order": "none"}, "notes_on_the_results": {"notes": ["ε∞ is 2.24 and ε₀ is 7.73, and 1/ε∞ − 1/ε₀, as a mean over directions, is 0.316. The longitudinal polar modes that screen most lie between 27 and 73 meV.", "Electrons, at Γ: the conductivity mass is 1.4, and α uses ⟨√m⟩² = 0.75. Summed over the polar modes, α is 4.27, and with a mean phonon of 58 meV the length √(ħ/2mω) is 9.3 Å. The polaron is bound by 265 meV, and its mass is 4.0. None of these numbers for the electrons counts as a value, since in r²SCAN another valley at a point near k = (0.42, 0.19, 0), or a flat stretch of the band, lies within 0.05 eV of their edge, and the model leaves that out.", "Holes, at the zone-boundary point k = (0, 0, 1): the conductivity mass is 10, and α uses ⟨√m⟩² = 12, over 2 bands. Summed over the polar modes, α is 16.79, and with a mean phonon of 58 meV the length √(ħ/2mω) is 2.4 Å. The polaron is bound by 1910 meV, and its mass is 16000. The bands' mixing, which is left out, would make the polaron heavier. By direction and band, the masses run from about 7.0 to 27 or more, so one mass stands for them only roughly. The polaron's binding and mass are unsure, since so strongly coupled a carrier may well trap itself and hop, which a large polaron's model doesn't describe. None of these numbers for the holes counts as a value, since in r²SCAN another valley at Γ, or a flat stretch of the band, lies within 0.05 eV of their edge, and the model leaves that out.", "The remaining notes are on the crystal's structure and ground state.", "The crystal's relaxation began in space group C2/c with 12 atoms in the primitive cell, and ended within 0.03 Å of the higher symmetry of space group I4_1/a.", "Learned potentials relaxed some other structures of this formula and put them higher, and DFT didn't calculate them, so one may still be lower."]}, "run_times": {"this_property": ["r²SCAN DFPT Γ-point phonons, permittivity and Born charges with their ground state (12 atoms, 75 k-points, further k-points of its own for the field's response): 26 s on 16 vCPUs (Intel Xeon).", "r²SCAN single point with band energies, 7 runs (12 atoms, 75 k-points): from 5 s (bands at 5 k-points) to 13 s (bands at 98 k-points) on 4 vCPUs, summing to 60 s.", "Together these used 11 vCPU-minutes."]}}